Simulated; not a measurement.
{"formula": "RbCoTiSe3", "space_group": "P2_1/m", "property": "refractive index and optical absorption", "method": {"name": "r²SCAN by independent particles, moved to HSE06's gap, without excitons, local fields, phonons or spin–orbit coupling", "program": "dft", "known_error": "We have no test on magnets, and in our tests on 54 other crystals with direct gaps over 1.2 eV, it missed the refractive index measured below the gap by 3% on average."}, "notes": ["In a magnet one shift for all transitions is crude, and those within an ion's own shell, which colour many such crystals, are missing.", "HSE06 can open a false gap in a magnetic chalcogenide, pnictide or intermetallic compound of V, Cr, Fe, Co or Ni that is really a metal, or make a real gap far too wide: in one of our tests three times the measured one.", "The onsets share the error of HSE06's gap. In our tests on 44 magnetic insulators of 3d metals, HSE06 missed the measured gap, mostly an edge of absorption, by 0.7 eV on average, and was usually too wide.", "The remaining notes are on the crystal's structure and ground state.", "A non-collinear magnetic order, of which none was calculated, may be lower.", "r²SCAN's large moments can open a gap in a chalcogenide or pnictide of Fe, Co or Ni that is really a metal, as FeSe is, though a real gap may also be over twice as wide.", "r²SCAN can choose the wrong magnetic order, or give one to a crystal that really has none.", "r²SCAN puts the magnetic metals Cr, Fe and Co too low in energy beside many of their compounds, so this crystal's energy above the hull may be too high."], "caution": "The crystal's structure or ground state is in some doubt; see the notes after the results.", "structure": {"cell": {"a": 8.902, "b": 3.745, "c": 9.779, "beta": 115.22}, "sites": [["Rb", "2e", 0.239, 0.25, 0.2552], ["Co", "2e", 0.0791, 0.25, 0.608], ["Ti", "2e", 0.6917, 0.25, 0.1635], ["Se", "2e", 0.1218, 0.25, 0.864], ["Se", "2e", 0.5246, 0.25, 0.8643], ["Se", "2e", 0.7779, 0.25, 0.4457]], "relaxed_in": "r²SCAN", "starting_structure": "a calculated one from the Alexandria database"}, "values": {"refractive_index_at_long_wavelengths": 3.18, "electronic_permittivity": 10.1, "refractive_index_at_589_nm": 3.09, "refractive_index_at_589_nm_by_polarisation": {"at 4° from a": 2.73, "nearly perpendicular to the ab plane": 3.35, "along b": 3.22}, "birefringence_at_long_wavelengths": 1.063, "birefringence_at_589_nm": 0.619, "abbe_number": null, "onset_of_direct_absorption_at_1_per_μm_eV": 0.94, "onset_above_band_gap_eV": 0.1, "onset_of_direct_absorption_at_10_per_μm_eV": 1.25, "direct_absorption_at_589_nm_per_μm": 28, "efficiency_of_an_ideal_solar_cell_0.5_μm_thick_by_direct_absorption_percent": 26.0}, "ground_state": {"method": "r²SCAN", "program": "dft", "energy_above_hull_meV_per_atom": 2, "magnetic_order": "antiferromagnetic"}, "notes_on_the_results": {"notes": ["Every transition is moved up by 0.46 eV, which makes the least direct gap 0.94 eV, as in HSE06. The band gap in HSE06 is 0.84 eV, and without phonons nothing is absorbed between the two.", "The transition across r²SCAN's least direct gap, at Γ, is forbidden or nearly so: its Kane energy 2|p|²/m is under 0.01 eV. The first transition at that point whose mean Kane energy is 1 eV or more lies 1.90 eV higher.", "Some polarisation reaches 1 per μm at 0.94 eV, and at 1.61 eV all of them do, a spread of 0.68 eV. The first polarisation lies at 54° from c and the last at 30° from a, 88° apart.", "Up to 8 eV, the mean ε₂, smoothed by 0.1 eV, has peaks of 8.3 at 2.1 eV, 6.5 at 4.1 eV and 4.6 at 6.8 eV.", "Light of 589 nm lies above the direct gap, so the index there is the real part of a complex one, which we haven't tested and which can change fast with the wavelength. The mean index doesn't rise from 656 nm to 486, where it is 3.39 and 2.60, so it has no Abbe number.", "Sunlight (AM1.5G) offers 52.5 mA/cm² above the band gap of 0.84 eV, of which a film 500 nm thick on a mirror, with no reflection at its front, absorbs 51.1 by direct transitions. With only the radiative loss of a perfect absorber with that gap, a film's efficiency would be 26.0%.", "The remaining notes are on the crystal's structure and ground state.", "Against the structure on which the magnetic orders were first compared, the lowest one's relaxation strains the crystal by up to 1.2% and shifts atoms by up to 0.12 Å."]}, "run_times": {"this_property": ["HSE06 single point with band energies, 2 runs (12 atoms, 30 k-points, bands at 9 k-points, spin-polarised): 2.2 to 4.5 min each on 16 vCPUs (Intel Xeon).", "PBEsol+U single point, 8 runs (12 atoms, 12 k-points, spin-polarised): 17 to 56 s each on 4 vCPUs (Intel Xeon), summing to 5.6 min.", "PBEsol+U search for the lowest filling of the orbitals (12 atoms, 12 k-points, spin-polarised, light settings): 9.2 min on 4 vCPUs (Intel Xeon).", "r²SCAN single point with independent-particle optics (12 atoms, 144 k-points, 72-point k-mesh for the optics, 161 bands, k·p interpolation between the k-points, spin-polarised): 2.2 min on 16 vCPUs (Intel Xeon).", "r²SCAN single point with independent-particle optics (12 atoms, 144 k-points, 1 k-point for the optics, 36 empty bands, spin-polarised): 2.6 min on 16 vCPUs (Intel Xeon).", "Together these used 4.0 vCPU-hours."]}}